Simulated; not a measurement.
{"formula": "Cm(CO3)F", "space_group": "P-62m", "property": "electric field gradients and quadrupole couplings", "method": {"name": "r²SCAN", "program": "dft", "known_error": "In our tests on 74 crystals, none a known magnet or with a U, 83 quadrupole couplings lay typically 10% from the measured ones, but small ones can be far off, and in four salts with nearly degenerate d orbitals Fe's Mössbauer splittings were mostly 1.6 to 3 times too large."}, "notes": ["The gradients are for atoms at rest. Vzz is the tensor's principal value of largest size. A coupling is the size of eQVzz/h, for the isotope's tabulated quadrupole moment Q (Stone, IAEA, INDC(NDS)-0833, 2021). A site's number counts its element's sites in the structure's order.", "Spin–orbit coupling is left out, which can move the gradients at and beside Cm. In our tests it moved some heavy elements' by next to nothing, and Bi's in Bi₂Se₃ by over half.", "The gradients are those of the magnetic state, whose order, uneven filling of the orbitals or slight distortion can give a site a gradient or an asymmetry that the structure's symmetry forbids. Where it makes a site's atoms differ, the largest is given. An NQR line leaves out the hyperfine field of that order, which would split it.", "The remaining notes are on the crystal's structure and ground state.", "Nearly all the compounds of Cm from which the hull is built are copies of like elements' compounds, so a missing competing phase is likelier than usual.", "The gap in r²SCAN is typically 20 to 30% too narrow, by our tests.", "With spin–orbit coupling a gap in r²SCAN is usually too narrow, so it needn't be nearer the real one than the gap without.", "r²SCAN can choose the wrong magnetic order, or give one to a crystal that really has none."], "caution": "Some of these results are doubtful; see the notes after them.", "structure": {"cell": {"a": 7.102, "c": 4.84}, "sites": [["Cm", "3f", 0.3249, 0, 0], ["C", "3g", 0.6045, 0, 0.5], ["O", "3g", 0.4225, 0, 0.5], ["O", "6i", 0.6901, 0, 0.268], ["F", "1a", 0, 0, 0], ["F", "2c", "1/3", "2/3", 0]], "relaxed_in": "r²SCAN", "starting_structure": "a guess, made by putting other elements into another crystal's structure, with its cell estimated from like compounds, by learned potentials and a fit to DFT's volumes"}, "values": {"sites": {"Cm": {"Vzz_1e21_V_per_m2": null}, "C": {"Vzz_1e21_V_per_m2": 3.18, "asymmetry": 0.07}, "O1": {"Vzz_1e21_V_per_m2": 10.5, "asymmetry": 0.65, "Vzz_axis": "at right angles to c (towards a neighbouring C)", "isotope": "17O", "quadrupole_coupling_size_MHz": 6.5, "highest_NQR_line_MHz": 1.82}, "O2": {"Vzz_1e21_V_per_m2": -12.3, "asymmetry": 0.93, "Vzz_axis": "at 90° to its shortest bond (to C)", "isotope": "17O", "quadrupole_coupling_size_MHz": 7.62, "highest_NQR_line_MHz": 2.04}, "F1": {"Vzz_1e21_V_per_m2": -5.09, "asymmetry": 0.0}, "F2": {"Vzz_1e21_V_per_m2": -3.31, "asymmetry": 0.0}}}, "ground_state": {"method": "r²SCAN", "program": "dft", "energy_above_hull_meV_per_atom": 0, "magnetic_order": "antiferromagnetic"}, "notes_on_the_results": {"notes": ["In 10²¹ V/m², Vzz comes out as +4.8 (asymmetry 0.62) at Cm. That isn't given as a value, since the f shell may be partly filled, and this calculation can't be relied on for which of its orbitals are filled.", "By Löwdin's projections, O1's p orbital along the axis of Vzz holds 1.43 electrons, and the two across it 1.70 each on average; O2's p orbital along the axis of Vzz holds 1.81 electrons, and the two across it 1.52 each on average. These counts move charge from anions to cations, so they compare only between sites with like neighbours, and to about 0.03 electron. In our tests such counts followed large changes of a gradient, but not always those of about 10%.", "Where the asymmetry is near 1, Vzz's sign and axis say little.", "The remaining notes are on the crystal's structure and ground state.", "The ground state's band edges weren't searched for again with spin–orbit coupling, so its gap with that may be too wide."]}, "run_times": {"this_property": ["r²SCAN single point with electric field gradients (36 atoms, 108 k-points, spin-polarised): 90 s on 16 vCPUs (Intel Xeon).", "r²SCAN single point (36 atoms, 108 k-points, spin-polarised): 95 s on 16 vCPUs (Intel Xeon).", "Together these used 49 vCPU-minutes."]}}